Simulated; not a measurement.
{"formula": "PuFePH", "space_group": "P4/nmm", "property": "band gap", "method": {"name": "HSE06, without phonons or spin–orbit coupling", "program": "dft", "known_error": "In our tests HSE06 closed several narrow gaps, of up to 0.3 eV, and an optical one of 0.75 eV. A zero can also be false where the real crystal has a lower symmetry."}, "notes": ["The run keeps the crystal's symmetry, so it could miss a gap that needs orbitals or charges to order.", "The remaining notes are on the crystal's structure and ground state.", "A partly filled 5f shell has several states in r²SCAN, and a calculation can end in one that is up to 0.1 eV per atom above the lowest, with another gap and another ranking of the magnetic orders. In our tests, r²SCAN's volumes for metals with moments on plutonium ran from 6% too small to 10% too large.", "The ground state's moments on plutonium are the spins alone, without the orbital moments that spin–orbit coupling brings. The real moments on plutonium, and their order, may be quite different, and in many such metals they vanish.", "DFT can miss strong correlation in the 5f bands of plutonium, so the real states at the Fermi level may be quite different.", "In square sheets of Fe in tetrahedra, r²SCAN gives moments that are too large, and often a gap. Real crystals with such sheets are mostly metals, with smaller moments or, as in FeSe and LiFeAs, no magnetic order.", "r²SCAN can give a metal moments that are too large, or that the real one lacks, and can choose the wrong order."], "caution": "Some of these results are doubtful; see the notes after them.", "structure": {"origin_choice": 2, "cell": {"a": 3.756, "c": 7.665}, "sites": [["Pu", "2c", 0.25, 0.25, 0.3218], ["Fe", "2a", 0.75, 0.25, 0], ["P", "2c", 0.25, 0.25, 0.8519], ["H", "2b", 0.75, 0.25, 0.5]], "relaxed_in": "r²SCAN", "starting_structure": "a calculated one from the Alexandria database"}, "values": {"band_gap_eV": 0.0}, "ground_state": {"method": "r²SCAN", "program": "dft", "energy_above_hull_meV_per_atom": 0, "band_gap_eV": 0.0, "band_gap_with_spin_orbit_eV": 0.0, "magnetic_order": "antiferromagnetic"}, "notes_on_the_results": {"notes": ["The moments change markedly in HSE06: one on Fe is 2.15 μB, against 0.27 μB in r²SCAN.", "The remaining notes are on the crystal's structure and ground state.", "In its magnetic order, a distortion strains the crystal by up to 0.5% and shifts atoms by up to 0.05 Å, which is averaged out in the structure that is given."]}, "run_times": {"this_property": ["HSE06 single point with band energies (16 atoms, 80 k-points, bands at 12 k-points, spin-polarised): 30 min on 16 vCPUs (AMD EPYC).", "PBEsol+U single point, 7 runs (16 atoms, 12 k-points, spin-polarised): 18 s to 4.2 min each on 4 vCPUs (Intel Xeon), summing to 9.8 min.", "PBEsol+U search for the lowest filling of the orbitals (16 atoms, 12 k-points, spin-polarised, light settings): 3.8 min on 4 vCPUs (Intel Xeon).", "HSE06 single point with band energies, with its SCF unconverged, 2 runs (16 atoms, 80 k-points, bands at 12 k-points, spin-polarised): 4.4 to 4.7 min each on 16 vCPUs.", "Together these used 11 vCPU-hours."]}}